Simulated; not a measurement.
{"formula": "Al2BiSb", "space_group": "I-42d", "property": "band gap's change with temperature", "method": {"name": "the non-adiabatic theory of Allen, Heine and Cardona, with r²SCAN's electrons and harmonic phonons from displaced atoms in a supercell, and a learned potential's thermal expansion", "program": "VASP 6.6.1, with our DFT code for the Born charges, the electronic permittivity and the expansion's effect on the gap; UPET 0.3.1 for the learned potentials; phonopy 4.13.0 to test the phonons; and our own scripts for the force constants, the longest polar waves, Fröhlich's estimate and the expansion", "known_error": "In our tests on tetrahedral group IV, III–V and II–VI semiconductors, 12 slopes near 300 K were typically 12% off measurement, mostly too gentle, and 15 zero-point shifts 40% off (most against the values in Miglio et al., arXiv:2011.12765), mostly too large in size, but other crystals may err far more: in LiH the method missed nearly all of the gap's measured fall from 0 to 300 K."}, "notes": ["Each shift, and each change of the cell, is from the static crystal, whose atoms are at rest. A band edge's shift is positive upward in energy. The edges' wave vectors are the ground state's, and a real or warm crystal may order its valleys otherwise. Excitons, spin–orbit coupling and the phonons' anharmonicity are left out.", "The thermal expansion is by the quasi-harmonic approximation to first order, in the learned potential PET-OMAD, on a structure that the potential relaxed and DFT didn't. Its strains are put on the cell that is given, and DFT gives their effect on the gap.", "Such potentials' expansions are typically 10 to 20% off measurement, and sometimes far more, and they often err on which axis expands more.", "The phonons were calculated in one supercell, of 64 atoms and with one wave vector for its electrons, and interpolated to a mesh of 16×16×16, with a correction for longer polar waves.", "With Sb and Bi, spin–orbit coupling can change an edge and its shift.", "The vibrations are calculated without rVV10, in the cell that was relaxed with it.", "Fröhlich's binding, αħω, is what the field of the polar phonons alone would give a carrier at its band edge, and is only for comparison. Its mass is the square of the mean of √m over directions and over the edge's bands, a polar phonon's energy from the edge.", "The gap at 300 K is the ground state's gap without spin–orbit coupling plus the shift, so it has that gap's error.", "The remaining notes are on the crystal's structure and ground state.", "The ground state's two gaps alone don't show whether spin–orbit coupling has inverted the bands.", "Without spin–orbit coupling, the gap in r²SCAN+rVV10 of a compound of Pb, Bi or Po can be far wider than the real one, as it is in PbTe and Bi₂Te₃.", "With spin–orbit coupling a gap in r²SCAN+rVV10 is usually too narrow, unless the bands are inverted, so it needn't be nearer the real one than the gap without."], "structure": {"cell": {"a": 6.247, "c": 12.489}, "sites": [["Al", "8d", 0.2591, 0.25, 0.125], ["Bi", "4a", 0, 0, 0], ["Sb", "4b", 0, 0, 0.5]], "relaxed_in": "r²SCAN+rVV10", "starting_structure": "a calculated one from the Alexandria database"}, "values": {"slope_at_300_K_meV_per_K": -0.48, "zero_point_shift_meV": -67, "shift_at_300_K_meV": -161, "change_from_0_to_300_K_meV": -94, "band_gap_at_300_K_in_r²SCAN+rVV10_eV": 0.94, "by_vibrations_at_a_fixed_lattice": {"slope_at_300_K_meV_per_K": -0.32, "zero_point_shift_meV": -36, "shift_at_300_K_meV": -111}, "by_thermal_expansion": {"slope_at_300_K_meV_per_K": -0.15, "zero_point_shift_meV": -31, "shift_at_300_K_meV": -50}, "valence_edge_at_a_fixed_lattice": {"at": "Γ", "slope_at_300_K_meV_per_K": 0.18, "zero_point_shift_meV": 21, "shift_at_300_K_meV": 61}, "conduction_edge_at_a_fixed_lattice": {"at": "Γ", "slope_at_300_K_meV_per_K": -0.15, "zero_point_shift_meV": -15, "shift_at_300_K_meV": -49}, "frohlich_coupling": {"hole": 0.1, "electron": 0.041}, "frohlich_binding_meV": {"hole": 4, "electron": 2}, "frohlich_mass_m_e": {"hole": 0.4, "electron": 0.062}, "mean_electronic_permittivity": 12.0, "mean_static_permittivity": 13.4, "mean_polar_phonon_meV": 37, "mean_phonon_meV": 23, "rms_displacement_along_one_axis_pm": {"Al": {"0 K": 5.5, "300 K": 11.1}, "Sb": {"0 K": 4.0, "300 K": 10.1}, "Bi": {"0 K": 3.6, "300 K": 10.5}}, "volume_change_in_a_learned_potential_percent": {"0 K": 0.46, "300 K": 0.74}, "axes_change_at_300_K_in_a_learned_potential_percent": {"a": 0.13, "c": 0.47}}, "ground_state": {"method": "r²SCAN+rVV10", "program": "our DFT code", "energy_above_hull_meV_per_atom": 14, "band_gap_eV": 1.1, "band_gap_with_spin_orbit_eV": 0.71, "magnetic_order": "none"}, "notes_on_the_results": {"notes": ["A second learned potential, PET-MAD, gives its own expansion, likewise of a structure that it relaxed, which moves the gap by −29 meV at 0 K and −40 meV at 300 K, with a slope of −0.089 meV/K.", "Halving that mesh moves the shifts at 0 and 300 K by 2 and 0 meV, and the slope by 0.01 meV/K.", "In VASP's runs for the vibrations, the gap between the wave vectors of the ground state's edges is 1.10 eV before any shift."]}, "run_times": {"this_property": ["Our DFT code, r²SCAN single point (8 atoms, 5×5×5 k-mesh): 9 s on 4 vCPUs (AMD EPYC).", "Our DFT code, r²SCAN DFPT permittivity and Born charges with their ground state (8 atoms, 5×5×5 k-mesh, 9×9×9 k-mesh for the density and further k-points of its own for the field's response): 66 s on 16 vCPUs (AMD EPYC).", "The learned potential PET-OMAD, relaxation, and quasi-harmonic phonons in supercells (8-atom unit cell): 2.5 min on 4 vCPUs (AMD EPYC).", "Our DFT code, r²SCAN+rVV10 single point, 7 runs (8 atoms, 147 k-points): 8 to 10 s each on 4 vCPUs (AMD EPYC), summing to 67 s.", "Our DFT code, r²SCAN+rVV10 single point with band energies, 7 runs (8 atoms, bands at 31 k-points): from 10 s to 12 s (both of those: 36 k-points) on 4 vCPUs (AMD EPYC), summing to 80 s.", "The learned potential PET-MAD, relaxation, and quasi-harmonic phonons in supercells (8-atom unit cell): 3.4 min on 4 vCPUs (AMD EPYC).", "Our DFT code, r²SCAN+rVV10 single point with band energies, 3 runs (8 atoms, 36 k-points): from 9 s (bands at 14 k-points) to 13 s (bands at 25 k-points) on 4 vCPUs (AMD EPYC), summing to 32 s."]}}